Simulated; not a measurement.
{"compound": "Al2(C4H7O3)2(Me)4", "formula": "C12H26Al2O6", "g_per_mol": 320.3, "ligands_with_charges_guessed_from_their_bond_lengths": {"C4H7O3": "COC(=O)C(C)[O-], bound by 1 O to 2 metal atoms in the start", "Me": "[CH3-], bound by 1 C in the start"}, "crystal": "This packing is hypothetical. The start is the measured structure of Ga2(C4H7O3)2(Me)4 (at 120 K, Horeglad et al., 2016, doi:10.1039/C5PY02005K; COD 1542282), with its Ga replaced by Al. A real crystal of the compound, if there is one, may pack or join in another way, which would probably make it less volatile. As it's used here, it's in P2_1/c and is made of molecules, with 2 C12H26Al2O6 in a primitive cell.", "method": "Plane-wave PAW DFT in VASP 6.6.1, at 520 eV, without spin–orbit coupling. rev-vdW-DF2 relaxed the crystal, with its cell and in its starting symmetry unless a mode at Γ proved clearly unstable, and the free molecule. r²SCAN-D4, r²SCAN+rVV10 and, in all but the dearest crystals, PBE0-D4 are single points on those structures. The compound is taken to stay this crystal and to evaporate whole: melting, other crystal forms, the loss of a ligand and decomposition weren't calculated, so a value doesn't show that it can be sublimed. Each molecule is in a cube that keeps it over 9 Å from its images, with a dipole correction. The crystal's k-mesh is 2×2×2 for its energies, in a primitive cell of 7.9×8.1×12.7 Å. PBE0's exact exchange is cut off at 7 Å in both phases. No other size of molecule was tried in the vapour. Every method shares rev-vdW-DF2's harmonic vibrations. The crystal has no thermal expansion or disorder, which overstates the entropy of sublimation and the pressure. The gas is ideal, with one conformer and any mirror image. Above its melting point the real pressure is the liquid's, which is lower. The vibrations come from finite differences, of 0.015 Å in the gas and 0.015 Å in the crystal, in a cell of 184 atoms at one k-point, with Phonopy and no dipole–dipole correction. Imaginary modes count as real, and none as under 8 cm⁻¹. By our own approximation, each group that can turn has a weak further spring, so that its entropy tends to a free rotor's and doesn't grow without limit.", "known_errors": ["In a check against measurements, rev-vdW-DF2 met our marks for enthalpies and temperatures, but missed our mark for changes between like compounds. They're mostly halides, carbonyls, cyclopentadienyls and β-diketonates, with no amide or alkoxide. Some vibrations, single points and gases' shapes were redone after its first scores.", "On 69 measured crystals the enthalpy's mean error was 13% in rev-vdW-DF2, 13% in r²SCAN-D4, 19% in r²SCAN+rVV10 and 11% in PBE0-D4, with biases of +8%, +3%, +17% and +3%. Part of that is the measurements', as two of one compound differ by 13% on average, in the 39 that have several. In rev-vdW-DF2 the change between 92 like pairs was off by 14 kJ/mol (81% of its mean size), with the right sign in 40 of the 53 changes of 10 kJ/mol or more.", "On 29, the kelvins at which a measured pressure is reached were off by 8%, 12%, 8% and 12%, in that order of methods, and the pressures by a mean 1.0, 1.6, 1.0 and 1.7 powers of ten. For the 16 metal-organics, hypothetical packings included, log10 of the calculated pressure over the measured one averaged +1.2, +1.9, +0.1 and +2.4, and 9 M(acac)3's entropies of sublimation were 12 to 20% too high, which r²SCAN+rVV10's high enthalpies offset.", "Hypothetical packings were off by 24% in 25 enthalpies and 15% in 6 temperatures, in rev-vdW-DF2. The worst temperature, ZrBr4's, was off by -44%.", "A second DFT program, our DFT code, repeated 44 early crystals' static energies on the same structures. It differed by a mean 1.5% in r²SCAN+rVV10, but was always lower in rev-vdW-DF2: by 4 to 7% for compounds with carbon, and by up to 18% for halides.", "In small crystals, 680 eV (six tested) or finer grids (five) moved the static energies by 0.6% at most. Another 3 Å on the least vacuum and the mesh's least repeat (eleven) moved them by up to 0.3%, or 2% in SbI3. A larger cell for the vibrations moved six crystals' entropies by up to 1.6%, and their lowest optical modes by up to 7%, but in 39 whose first cell had forces of over 0.04 eV/Å it moved the entropy by up to 6%, and in 17 of those a low mode by 10 to 58%. ", "For a random 30 early molecules of over 35 atoms, a longer search of the gas's shapes, from another seed, gained at most 0.6 kJ/mol (0.3% of the static energy). "], "spin": {"net_unpaired_electrons": "0", "about": "No other spin of the crystal's own molecule was calculated. The monomer's spin was chosen separately."}, "sublimation": [{"change": "Al2(C4H7O3)2(Me)4, crystal → Al2(C4H7O3)2(Me)4, gas", "static_energy_kJ_per_mol": {"rev-vdW-DF2": 148.5, "r²SCAN-D4": 139.5, "r²SCAN+rVV10": 157.2, "PBE0-D4": 130.1, "range": "27.1 kJ/mol, 19% of their mean size"}, "enthalpy_at_298_K_kJ_per_mol": {"rev-vdW-DF2": 141.6, "r²SCAN-D4": 132.6, "r²SCAN+rVV10": 150.3, "PBE0-D4": 123.2, "range": "27.1 kJ/mol, 20% of their mean size"}, "entropy_at_298_K_and_1_bar_J_per_mol_K": 277, "zero_point_change_kJ_per_mol": -8.2}, {"change": "1/2 Al2(C4H7O3)2(Me)4, crystal → AlC6H13O3 (the monomer), gas", "static_energy_kJ_per_mol": {"rev-vdW-DF2": 142.3, "r²SCAN-D4": 141.8, "r²SCAN+rVV10": 152.4, "PBE0-D4": 135.1, "range": "17.3 kJ/mol, 12% of their mean size"}, "enthalpy_at_298_K_kJ_per_mol": {"rev-vdW-DF2": 135.2, "r²SCAN-D4": 134.6, "r²SCAN+rVV10": 145.3, "PBE0-D4": 128.0, "range": "17.3 kJ/mol, 13% of their mean size"}, "entropy_at_298_K_and_1_bar_J_per_mol_K": 241, "zero_point_change_kJ_per_mol": -7.4}], "vapour_pressure_over_the_crystal": {"°C": [25, 100, 150, 200], "log10_Pa": {"r²SCAN-D4": [0.9, 3.0, 4.7], "r²SCAN+rVV10": [-6.8, -1.6, 0.9, 2.8], "PBE0-D4": [-2.1, 2.2, 4.2, 5.8]}, "K_at_which_it_is_133_Pa_(1_Torr)": {"rev-vdW-DF2": 427, "r²SCAN-D4": 401, "r²SCAN+rVV10": 454, "PBE0-D4": 372, "range": "82 K, 20% of their mean size"}, "share_of_the_molecules_there": {"Al2(C4H7O3)2(Me)4": {"rev-vdW-DF2": 0.93, "r²SCAN-D4": 0.99, "r²SCAN+rVV10": 0.95, "PBE0-D4": 1.0}, "AlC6H13O3 (the monomer)": {"rev-vdW-DF2": 0.074, "r²SCAN-D4": 0.0072, "r²SCAN+rVV10": 0.047, "PBE0-D4": 0.0028}}}, "parts_of_the_first_static_energy_kJ_per_mol": {"parting_the_rigid_molecules_in_rev-vdW-DF2": 154.3, "their_relaxing_in_the_gas_in_rev-vdW-DF2": -5.8, "the_D4_term_of_r²SCAN-D4": 74.5, "the_D4_term_of_PBE0-D4": 124.1}, "in_rev-vdW-DF2": {"mean_bonds_Å": {"relaxed_crystal": {"Al–O": 1.912, "Al–C": 1.983}, "gas": {"Al–O": 1.917, "Al–C": 1.979}}, "crystal": {"density_g_per_cm3": 1.298, "short_contacts_between_molecules_Å": {"C···H": 2.81, "O···H": 2.54, "H···H": 2.31, "Al···C": 4.3}, "lowest_optical_modes_at_Γ_cm-1": "29 35 41 42 47 59 67 74 80 83 84 85", "space_group": "P2_1/c", "hall_symbol": "-P 2ybc", "cell_Å_and_degrees": [7.93, 8.125, 12.734, 90.0, 92.418, 90.0], "fractional_sites": "Al 0.5864 0.6009 0.4189; O 0.8341 0.5099 0.3745; O 0.9710 0.2660 0.3659; O 0.6168 0.4102 0.5008; C 0.8509 0.3630 0.3998; C 0.0948 0.3418 0.2989; C 0.8203 0.2061 0.5688; C 0.7289 0.2832 0.4730; C 0.4955 0.5610 0.2733; C 0.6742 0.8180 0.4656; H 0.0307 0.4213 0.2400; H 0.1580 0.2388 0.2616; H 0.1844 0.4136 0.3484; H 0.8952 0.2994 0.6127; H 0.9046 0.1072 0.5440; H 0.7267 0.1522 0.6202; H 0.6601 0.1857 0.4276; H 0.5782 0.6077 0.2122; H 0.3705 0.6189 0.2587; H 0.4785 0.4280 0.2575; H 0.6985 0.8261 0.5515; H 0.5804 0.9146 0.4449; H 0.7921 0.8533 0.4286"}, "gas": {"Al2(C4H7O3)2(Me)4": {"search": "The learned potential OrbMol-v2 relaxed 40 shaken starts, with any groups turned, and no other isomer tried. DFT relaxed the shape that it has in the crystal's start, and the potential's lowest. The first ended lower, by 0.6 kJ/mol.", "ligand_atoms_at_bonding_distance": "Al has 2 C and 3 O (×2)", "dipole_D": 0.0, "symmetry_within_0.3_Å": {"symmetry_number": 1}, "lowest_modes_cm-1": "27 36 42 44 58 62 75 76 81 83 100 111", "structure_Å": "Al -0.112 1.499 -0.170; Al 0.112 -1.499 0.170; O -1.723 2.466 1.004; O 1.723 -2.466 -1.004; O -2.981 2.050 2.837; O 2.981 -2.050 -2.837; O -0.909 0.059 0.746; O 0.909 -0.059 -0.746; C -2.149 1.689 1.862; C 2.149 -1.689 -1.862; C -3.363 3.454 2.855; C 3.363 -3.454 -2.855; C -2.937 -0.710 1.870; C 2.937 0.710 -1.870; C -1.731 0.231 1.874; C 1.731 -0.231 -1.874; C 1.207 2.523 0.899; C -0.871 2.090 -1.897; C -1.207 -2.523 -0.899; C 0.871 -2.090 1.897; H -2.469 4.080 2.965; H -4.028 3.558 3.716; H -3.880 3.710 1.921; H 2.469 -4.080 -2.965; H 4.028 -3.558 -3.716; H 3.880 -3.710 -1.921; H -3.528 -0.564 0.954; H -3.572 -0.526 2.748; H -2.587 -1.751 1.897; H 3.528 0.564 -0.954; H 3.572 0.526 -2.748; H 2.587 1.751 -1.897; H -1.148 0.069 2.807; H 1.148 -0.069 -2.807; H 0.908 3.576 1.035; H 2.220 2.527 0.463; H 1.311 2.090 1.912; H -1.615 1.366 -2.278; H -0.106 2.197 -2.688; H -1.382 3.064 -1.820; H -0.908 -3.576 -1.035; H -2.220 -2.527 -0.463; H -1.311 -2.090 -1.912; H 1.615 -1.366 2.278; H 0.106 -2.197 2.688; H 1.382 -3.064 1.820"}, "AlC6H13O3 (the monomer)": {"search": "The learned potential OrbMol-v2 relaxed 40 shaken starts, with its groups turned and its ligands swung about the metal. DFT relaxed the shape that it has in the crystal's start, and the potential's lowest. They ended within 0.3 kJ/mol.", "net_unpaired_electrons": 0, "ligand_atoms_at_bonding_distance": "Al has 2 C and 2 O", "dipole_D": 5.69, "symmetry_within_0.3_Å": {"symmetry_number": 1, "is_chiral": true}, "lowest_modes_cm-1": "31 55 71 80 119 127 134 149 157 204 228 234", "structure_Å": "Al 0.985 -0.238 -1.207; O -0.243 0.961 -0.198; O -1.368 0.983 1.754; O 0.774 -1.384 0.151; C -0.580 0.401 0.870; C -1.833 2.328 1.433; C 0.041 -0.712 -2.867; C 2.717 0.693 -1.267; C -1.264 -1.966 1.351; C -0.078 -1.003 1.177; H -0.973 2.998 1.318; H -2.454 2.622 2.284; H -2.416 2.305 0.504; H -0.017 0.136 -3.570; H -0.990 -1.057 -2.681; H 0.556 -1.528 -3.402; H 3.513 0.034 -1.653; H 3.045 1.037 -0.271; H 2.692 1.575 -1.929; H -1.853 -2.009 0.422; H -1.914 -1.664 2.185; H -0.861 -2.967 1.550; H 0.457 -0.932 2.153"}}}, "run_times": ["r²SCAN single point on a molecule, to choose its spin, in VASP, 2 runs (23 to 46 atoms): 40 to 51 s each on 16 vCPUs (AMD EPYC).", "rev-vdW-DF2 relaxation of a crystal and its cell in VASP (92 atoms): 595 s on 16 vCPUs (AMD EPYC).", "rev-vdW-DF2 force constants of a crystal by finite differences in VASP, 2 runs (184 atoms): 6,053 to 7,785 s each on 16 vCPUs (AMD EPYC).", "phonons and free energies from the force constants, in Phonopy (92 atoms): 4 s on 4 vCPUs (AMD EPYC).", "single points on a crystal, up to r²SCAN+rVV10, in VASP (92 atoms): 224 s on 16 vCPUs (AMD EPYC).", "single points on a crystal, up to PBE0, in VASP (92 atoms): 1,602 s on 16 vCPUs (AMD EPYC).", "rev-vdW-DF2 single point on a molecule in its crystal's shape, in VASP (46 atoms): 109 s on 16 vCPUs (AMD EPYC).", "a search of a molecule's shapes, with the learned potential OrbMol-v2, 4 runs (23 to 46 atoms): 31 to 174 s each on 8 vCPUs (AMD EPYC, Intel Xeon).", "rev-vdW-DF2 relaxation of a molecule in VASP, 4 runs (23 to 46 atoms): 310 to 868 s each on 16 vCPUs (AMD EPYC, Intel Xeon).", "rev-vdW-DF2 force constants of a molecule by finite differences in VASP, 7 runs (23 to 46 atoms): 1,145 to 2,251 s each on 16 vCPUs (AMD EPYC, Intel Xeon).", "single points on a molecule, up to r²SCAN+rVV10, in VASP, 2 runs (23 to 46 atoms): 218 to 539 s each on 16 vCPUs (AMD EPYC).", "single points on a molecule, up to PBE0, in VASP, 2 runs (23 to 46 atoms): 132 to 397 s each on 16 vCPUs (AMD EPYC)."]}